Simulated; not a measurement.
{"formula": "KCuFe2Cl8", "space_group": "P-3", "property": "relaxed structure and formation energy", "method": {"name": "r²SCAN+U+rVV10 (U = 2.5 eV on Fe)", "program": "dft", "known_error": "On oxides and halides with a U in our tests, it missed measured formation enthalpies by 0.03 eV per atom and volumes by 2% on average. Its competing phases and elements may have used any of our builds. Put on one zero, their energies agreed within 0.13 meV per atom in nine of ten, but about one magnetic run in fifty ended in another state."}, "notes": ["A learned potential took the relaxation's first steps, and DFT finished it. No distortion of lower symmetry was looked for, except any that an order of spins or orbitals brings, so the crystal may be unstable against one.", "The hull is built from a list of measured and predicted phases of these elements, in the same method. Most of those were relaxed by a learned potential and then loosely by DFT, which in a few left the potential's cell as it was.", "The energies of the metals with a U, and of O₂, F₂ and Cl₂, each have a shift that is fitted to measured formation enthalpies.", "A label such as Cl1 counts that element's sites, in the structure's order.", "The formation energy is relative to bcc K, fcc Cu, Fe's fitted energy and Cl₂'s fitted energy.", "Our list of phases has no other structure of this formula, so none was compared.", "r²SCAN binds monovalent Cu in halides too weakly against divalent Cu and the metal, by 0.3 to 0.5 eV for each Cu atom in our tests against measurement. So it makes the real CuCl, CuBr and CuI unstable, and halides with less Cu too stable.", "Its gap is called direct or indirect in the zone of the magnetic cell, which is twice as large as the crystal's primitive cell and folds its bands.", "In our tests on five chlorides and bromides, the gap in r²SCAN with a U was up to 1.5 eV too narrow.", "r²SCAN+U+rVV10 can choose the wrong magnetic order, or give one to a crystal that really has none."], "values": {"formation_energy_eV_per_atom": -1.176, "energy_above_hull_meV_per_atom": 57, "band_gap_eV": 1.0, "gap_is_direct": false, "least_direct_gap_eV": 1.02, "density_g_per_cm3": 2.84, "volume_Å3_per_atom": 24.22, "magnetic_order": "antiferromagnetic", "kind_of_order_is_decided_in_this_method": true, "net_moment_μB_per_formula_unit": 0.0, "dimensions_of_bonding": 3, "is_polar": false, "nearest_neighbours_Å": {"Fe–Cl": 2.21, "Cu–Cl": 2.46, "K–Cl": 3.5}, "neighbours": {"K": "12 Cl (6 at 3.50 and 6 at 3.58 Å) [KCl₁₂ cuboctahedron]", "Cu": "6 Cl at 2.46 Å [CuCl₆ octahedron]", "Fe": "4 Cl (1 at 2.21 and 3 at 2.22 Å) [FeCl₄ tetrahedron]", "Cl1": "1 Fe at 2.21 Å and 3 K at 3.58 Å", "Cl2": "1 Fe at 2.22 Å, 1 Cu at 2.46 Å (Fe–Cl–Cu 125°) and 1 K at 3.50 Å"}, "lowest_mixture_of_other_formulas": [{"formula": "KFeCl4", "space_group": "P2_1/c", "share_of_atoms": 0.5, "formation_energy_eV_per_atom": -1.492, "structure_is_from": "the Materials Project"}, {"formula": "CuCl2", "space_group": "C2/m", "share_of_atoms": 0.25, "formation_energy_eV_per_atom": -0.73, "structure_is_from": "the Materials Project"}, {"formula": "FeCl2", "space_group": "C2/m", "share_of_atoms": 0.25, "formation_energy_eV_per_atom": -1.217, "structure_is_from": "the Materials Project"}], "energy_above_that_mixture_meV_per_atom": 57}, "structure": {"cell": {"a": 6.207, "c": 8.713}, "sites": [["K", "1a", 0, 0, 0], ["Cu", "1b", 0, 0, 0.5], ["Fe", "2d", "1/3", "2/3", 0.2591], ["Cl", "2d", "1/3", "2/3", 0.0058], ["Cl", "6g", -0.0027, 0.317, 0.3319]], "relaxed_in": "r²SCAN+U+rVV10 (U = 2.5 eV on Fe)", "before_relaxation": {"source": "a calculated one from the Alexandria database", "space_group": "P-3", "cell": {"a": 6.394, "c": 9.011}, "sites": [["K", "1a", 0, 0, 0], ["Cu", "1b", 0, 0, 0.5], ["Fe", "2d", "1/3", "2/3", 0.2614], ["Cl", "2d", "1/3", "2/3", 0.0165], ["Cl", "6g", 0.0152, 0.3203, 0.3341]]}}, "notes_on_the_results": {"notes": ["Through its 6 Cl, Cu shares corners with 6 Fe. Through its 4 Cl, Fe shares corners with 3 Cu. That count leaves out K.", "Occupations of the d shells' natural orbitals, out of 1 for each spin, with U = 2.5 eV on Fe: Fe, majority 1.00 × 4, 0.99 and minority 0.27, 0.25 × 2, 0.13 × 2."]}, "run_times": {"relaxation_and_ground_state": ["The learned potential PET-OMat, first guess at the structure, which DFT may not use (12 atoms): 10 s on 4 vCPUs (AMD EPYC).", "r²SCAN+U+rVV10 single point, 2 runs (12 atoms, 36 k-points, spin-polarised): 20 to 21 s each on 4 vCPUs (Intel Xeon).", "r²SCAN+U+rVV10 single point, 11 runs (spin-polarised): from 7 s (12 atoms, 96 k-points, light settings) to 34 s (24 atoms, 48 k-points, light settings) on 16 vCPUs (Intel Xeon), summing to 3.4 min.", "r²SCAN+U+rVV10 relaxation, 3 runs (spin-polarised): from 24 s (12 atoms, 144 k-points, 2 steps) to 2.1 min (24 atoms, 72 k-points, 4 steps) on 16 vCPUs (Intel Xeon), summing to 2.9 min.", "r²SCAN+U+rVV10 single point (12 atoms, 81 k-points, light settings): 36 s on 4 vCPUs (Intel Xeon).", "r²SCAN+U+rVV10 single point with band energies, 2 runs (24 atoms, 72 k-points, spin-polarised): 1.9 min (bands at 45 k-points) and 1.9 min (bands at 95 k-points) on 16 vCPUs (Intel Xeon).", "Together these used 2.8 vCPU-hours."]}}